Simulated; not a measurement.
{"formula": "MnCo2Ni8", "space_group": "C2/m", "property": "plasma frequency and Fermi velocity", "method": {"name": "r²SCAN", "program": "The DFT code and BoltzTraP2 26.3.1", "known_error": "In our tests on 28 metals, its plasma frequencies missed the measured ones by 13% in the median and were mostly too high, most of all in the magnets Fe and FeSn, at 1.7 and 2.6 times the measured."}, "notes": ["BoltzTraP2 interpolated the bands from 11776 irreducible k-points. The sums over the Fermi surface are at 300 K, without spin–orbit coupling. The plasma frequency is Drude's, unscreened. All electrons are taken to have one mean free path λ, which isn't calculated. Correlations that make electrons heavier are left out.", "These are the figures of the magnetic order that is given, and can change much with that order.", "The remaining notes are on the crystal's structure and ground state.", "r²SCAN puts the magnetic metals Cr, Fe and Co too low in energy beside many of their compounds, so one that has been made can seem unstable, most of all where that element is among its competing phases.", "r²SCAN can give a metal moments that are too large, or that the real one lacks, and can choose the wrong order."], "values": {"plasma_frequency_eV": 5.3, "rms_fermi_velocity_1e5_m_per_s": 3.94, "resistivity_times_mean_free_path_1e-16_ohm_m2": 10.6, "lowest_plasma_frequency_eV": 5.04, "highest_plasma_frequency_eV": 5.57, "resistivity_times_mean_free_path_along_best_axis_1e-16_ohm_m2": 9.86, "resistivity_times_mean_free_path_along_worst_axis_1e-16_ohm_m2": 12.1, "spin_polarisation_of_current_percent": 79}, "structure": {"cell": {"a": 12.678, "b": 3.523, "c": 5.498, "beta": 104.48}, "sites": [["Mn", "2a", 0, 0, 0], ["Co", "4i", 0.2715, 0, 0.3654], ["Ni", "4i", 0.0916, 0, 0.4562], ["Ni", "4i", 0.1837, 0, 0.9103], ["Ni", "4i", 0.3625, 0, 0.8136], ["Ni", "4i", 0.4517, 0, 0.2775]], "relaxed_in": "r²SCAN", "starting_structure": "a calculated one from the Alexandria database"}, "ground_state": {"method": "r²SCAN", "program": "dft", "energy_above_hull_meV_per_atom": 24, "magnetic_order": "ferromagnetic"}, "notes_on_the_results": {"notes": ["The plasma frequency is 5.57 eV at 6° from a, 5.29 along b and 5.04 at 6° from the normal to the ab plane, with a root mean square of 5.30.", "The resistivity times λ is 9.86 × 10⁻¹⁶ Ω m² at 14° from a, 10.2 along b and 12.1 at 14° from the normal to the ab plane, with a harmonic mean of 10.6.", "The mean plasma frequency is 5.01 eV for the majority spin and 1.72 eV for the minority spin, which add in squares. In these sums the two spins have 0.14 and 0.61 states per eV and atom, with root-mean-square velocities of 8.58 and 1.42 × 10⁵ m/s. With one relaxation time, the current's spin polarisation is 79%, in favour of the majority spin."]}, "run_times": {"this_property": ["r²SCAN single point with band energies, 58 runs (11 atoms, 800 k-points, spin-polarised): from 35 s (bands at 176 k-points) to 62 s (bands at 320 k-points) on 16 vCPUs, summing to 47 min.", "BoltzTraP2, band interpolation and Boltzmann transport, 3 runs (11 atoms, 20 bands): from 32 s (176 irreducible k-points) to 57 s (1,318 irreducible k-points) on 4 vCPUs (AMD EPYC), summing to 2.1 min.", "BoltzTraP2, band interpolation and Boltzmann transport, 2 runs (11 atoms, 20 bands): 72 s (3,958 irreducible k-points) and 6.9 min (11,776 irreducible k-points) on 32 vCPUs (AMD EPYC).", "Together these used 17 vCPU-hours."]}}